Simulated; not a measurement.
{"reaction": "GeH3F → GeH3 + F", "what": "Loss of F from fluorogermane as a radical, in the gas", "about": "Each species is calculated as one uncharged molecule in vacuum, in its lowest form found, whatever its form in a real solid, liquid or vapour. Molecules are chosen to fill series, and some have never been made.", "series": ["Loss of F from MH3F as a radical, in the gas", "Loss of X from GeH3X as a radical, in the gas", "Loss of F from GeFZ3 as a radical, in the gas", "Loss of F from GeFₙH₄₋ₙ as a radical, in the gas"], "method": {"program": "The DFT code, in Gaussian basis sets, with all electrons and scalar relativity (X2C).", "structures": "Shapes, conformers and spins were searched with the learned potential OrbMol-v2. The lowest few of each spin were then relaxed in PBE0-D3(BJ), which also gave the harmonic vibrations. That used x2c-TZVPPall on C and H, and the energies' basis on other atoms.", "energies": "Single points on those structures, each with a search for lower electronic states, in x2c-TZVPPall (quadruple zeta from K on) with added diffuse functions, and with no counterpoise correction. Open shells are unrestricted, and so is a singlet where that lowers it. Each species has the spin that is lowest in ωB97M-V, which is the main method. ωB97M(2) is a double hybrid.", "CCSD(T)": "On restricted Hartree–Fock orbitals, in x2c-TZVPPall, plus MP2's change on going to x2c-QZVPPall with added diffuse functions. Hf to Hg instead have cc-pwCVTZ-PP and cc-pwCVQZ-PP, with core potentials. The valence is correlated, with any shells just under it, and the rest is frozen. It isn't extrapolated to a complete basis.", "thermal_terms": "An ideal gas at 1 bar, of rigid rotors with PBE0-D3(BJ)'s unscaled harmonic vibrations. The entropy of modes under about 100 cm⁻¹ is damped by Grimme's formula. Only one conformer counts, so entropies and free energies of floppy molecules are rough. All the methods share these terms, and the spin–orbit shift.", "charges_and_bond_orders": "Intrinsic charges and spin populations come from the DFT code's own form of intrinsic atomic orbitals, and bond orders are Wiberg–Mayer indices in similar orbitals.", "spin_orbit_coupling": "Only degenerate radicals' first-order lowering is counted, from their PBE0 orbitals, or for a free atom from the DFT code's built-in PBE atom."}, "check_against_measurements": "On 36 measured main-group bond enthalpies (nearly all to H, halogens or alkyls, and none of them to Ga or In), ωB97M-V is off by a mean of 10 kJ/mol (3.1%), and passes the marks that were set beforehand. Its changes between like molecules are 18% off, and 40 of the 40 clear ones have the right sign. The other methods' mean errors are PBE0-D3(BJ) 4.7% on 39, r²SCAN-D4 5.4% on 39, ωB97M(2) 3.3%, CCSD(T) 3.3% on 38. Cases that the two ωB97M functionals were probably fitted to don't count for those.", "check_of_the_search": "Of 139 random reactions that were searched again, with 2.5 times the effort and other random starts, 0 of 263 species and 2 of 32 saddles came out over 4 kJ/mol lower. The largest fall in a barrier was 41 kJ/mol (13%). The reaction enthalpies moved by a mean of 0.1 kJ/mol (0.04%). That leaves out 1 whose repeat hadn't ended.", "products_less_reactants": {"enthalpy_at_298_K_kJ_per_mol": {"ωB97M-V": 518.7, "PBE0-D3(BJ)": 507.3, "r²SCAN-D4": 513.7, "ωB97M(2)": 523.0, "CCSD(T)": 520.2}, "agreement": "The 5 values agree on its sign. They span 16 kJ/mol, or 3% of ωB97M-V's.", "its_parts_kJ_per_mol": {"ωB97M-V electronic energy": 528.7, "spin–orbit shift": -1.7, "PBE0-D3(BJ) zero-point energy": -13.9, "heating to 298 K": 5.6}, "PBE0-D3(BJ)_entropy_at_298_K_J_per_mol_K": 136, "ωB97M-V_Gibbs_energy_at_1_bar_kJ_per_mol": {"298 K": 478, "500 K": 450, "700 K": 422}, "D3(BJ)_dispersion's_part_of_PBE0's_value_kJ_per_mol": 1.2}, "the_broken_bond_in_PBE0-D3(BJ)": {"ligand": "F", "distances_Å": {"Ge–F": 1.739}, "bond_order": 0.66, "relaxed_force_constant_N_per_m": 424, "ligand's_intrinsic_charge_e": -0.56, "ligand's_Bader_charge_e": -0.73, "electronic_energy_to_part_the_unrelaxed_fragments_kJ_per_mol": 517, "their_relaxation_afterwards_kJ_per_mol": {"the rest": -1, "the ligand": 0}}, "ceilings_on_the_rate": {"method": "A rough ceiling, as no path was searched: the equilibrium constant, times the rate at which the two products would rejoin if every collision of hard spheres 5 Å across did so, and at most kT/h. A barrier to rejoining, a change of spin or the need to line up makes the real rate lower, perhaps by powers of ten. It's the forward rate alone, in the high-pressure limit, so a small molecule at a reactor's pressure can be far slower, and a surface far faster. The rates aren't checked against measurements, and an error of 10 kJ/mol changes one 8-fold at 300 °C. The methods share their entropies, whose error can be tenfold too, and isn't in the spread.", "200 °C": {"log10_of_the_rate_per_s": {"ωB97M-V": -40.1, "PBE0-D3(BJ)": -38.8, "r²SCAN-D4": -39.5, "ωB97M(2)": -40.6, "CCSD(T)": -40.3}, "spread_across_methods_in_powers_of_ten": 1.7, "in_ωB97M-V": {"set_by": "the products' parting", "ΔH_kJ_per_mol": 520, "log10_of_the_prefactor_of_exp(−ΔH/RT)_per_s": 17.3}}, "300 °C": {"log10_of_the_rate_per_s": {"ωB97M-V": -30.1, "PBE0-D3(BJ)": -29.1, "r²SCAN-D4": -29.7, "ωB97M(2)": -30.5, "CCSD(T)": -30.3}, "spread_across_methods_in_powers_of_ten": 1.4, "in_ωB97M-V": {"set_by": "the products' parting", "ΔH_kJ_per_mol": 521, "log10_of_the_prefactor_of_exp(−ΔH/RT)_per_s": 17.3}}, "400 °C": {"log10_of_the_rate_per_s": {"ωB97M-V": -23.1, "PBE0-D3(BJ)": -22.2, "r²SCAN-D4": -22.7, "ωB97M(2)": -23.4, "CCSD(T)": -23.2}, "spread_across_methods_in_powers_of_ten": 1.2, "in_ωB97M-V": {"set_by": "the products' parting", "ΔH_kJ_per_mol": 521, "log10_of_the_prefactor_of_exp(−ΔH/RT)_per_s": 17.3}}}, "species": [{"species": "GeH3F", "name": "fluorogermane", "formula": "H3FGe", "spin": "singlet", "starts_relaxed": {"by the learned potential": 16, "by DFT, until clearly higher": 3}, "in_PBE0-D3(BJ)": {"bonds_to_the_centre": [{"ligand": "H", "count": 3, "distances_Å": {"Ge–H": 1.524}, "bond_order": 0.94, "relaxed_force_constant_N_per_m": 276, "ligand's_intrinsic_charge_e": -0.1}, {"ligand": "F", "count": 1, "distances_Å": {"Ge–F": 1.739}, "bond_order": 0.66, "relaxed_force_constant_N_per_m": 424, "ligand's_intrinsic_charge_e": -0.56}], "angles_degrees": {"F–Ge–H": [106], "H–Ge–H": [113]}, "centre's_charge_e": {"intrinsic": 0.86, "Bader": 1.73}, "dipole_moment_D": 2.23, "highest_filled_level_eV": -9.7, "orbital_gap_eV": 9.14, "zero_point_energy_kJ_per_mol": 66.5, "entropy_at_298_K_J_per_mol_K": 252, "strongest_harmonic_infrared_bands_[cm⁻¹,km/mol]": [[637, 71], [689, 110], [873, 166], [2171, 25], [2183, 243]], "atoms_Å": "Ge 0.000 0.000 0.000; H -0.686 -1.346 -0.203; H -0.951 1.178 -0.179; H 0.785 0.070 1.305; F 1.176 0.136 -1.274"}}, {"species": "GeH3", "name": "germanium trihydride", "formula": "H3Ge", "spin": "doublet", "⟨S²⟩_in_ωB97M-V": 0.751, "starts_relaxed": {"by the learned potential": 16, "by DFT, until clearly higher": 3}, "in_PBE0-D3(BJ)": {"bonds_to_the_centre": [{"ligand": "H", "count": 3, "distances_Å": {"Ge–H": 1.531}, "bond_order": 0.98, "relaxed_force_constant_N_per_m": 261, "ligand's_intrinsic_charge_e": -0.07}], "angles_degrees": {"H–Ge–H": [111]}, "centre's_charge_e": {"intrinsic": 0.21, "Bader": 0.98}, "centre's_intrinsic_spin_population": 0.97, "dipole_moment_D": 0.02, "highest_filled_level_eV": -6.28, "orbital_gap_eV": 3.5, "zero_point_energy_kJ_per_mol": 52.6, "entropy_at_298_K_J_per_mol_K": 230, "strongest_harmonic_infrared_bands_[cm⁻¹,km/mol]": [[697, 41], [858, 100], [2096, 14], [2142, 283]], "atoms_Å": "Ge 0.000 0.000 0.000; H -1.111 -0.764 -0.724; H 1.319 -0.076 -0.774; H -0.406 1.453 0.260"}}, {"species": "F", "name": "fluorine atom", "formula": "F", "smiles": "[F]", "spin": "doublet", "⟨S²⟩_in_ωB97M-V": 0.752}], "run_times": ["search over shapes, conformers and spins, with the learned potential OrbMol-v2, 2 runs (4 to 5 atoms): 13 to 15 s each on 4 vCPUs (AMD EPYC, Intel Xeon).", "PBE0-D3(BJ) relaxations and vibrations, in the DFT code, 3 runs (1 to 5 atoms): 4 to 42 s each on 4 vCPUs (AMD EPYC).", "single points in four functionals, with PBE0's charges and bond orders, in the DFT code, 3 runs (1 to 5 atoms): 3 to 13 s each on 4 vCPUs (AMD EPYC).", "CCSD(T) in a triple-zeta basis, and MP2 in a quadruple-zeta one, in the DFT code, 3 runs (1 to 5 atoms): 4 to 6 s each on 4 vCPUs (AMD EPYC).", "PBE0-D3(BJ) single points of the two unrelaxed fragments, in the DFT code (4 atoms): 4 s on 4 vCPUs (AMD EPYC)."]}